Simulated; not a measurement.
{"formula": "C19H12INO", "space_group": "P2_1", "property": "relaxed structure and formation energy", "method": {"name": "r²SCAN+rVV10", "program": "dft", "known_error": "On molecular and organic crystals with hydrogen in our tests, none with a Hubbard U, it put 14 formation energies 0.1 eV per atom below their measured enthalpies, and made volumes 5% too small, on average. Its competing phases and elements may have used any of our builds. Put on one zero, their energies agreed within 0.13 meV per atom in nine of ten, but about one magnetic run in fifty ended in another state."}, "notes": ["The values with spin–orbit coupling rest on a further run, with no atom moved. All the others leave it out.", "The hull is built from a list of measured and predicted phases of these elements, in the same method. Most of those were relaxed by a learned potential and then loosely by DFT, which in a few left the potential's cell as it was.", "The formation energy leaves out zero-point energy, which matters with so much hydrogen.", "The cohesive energy is relative to free atoms, and not to free molecules.", "An organic compound can lie far above the hull and still keep, since its bonds change only over high barriers.", "The groups are judged by their atoms' distances, and leave out bonds to metals.", "A label such as C1 counts that element's sites, in the structure's order.", "The formation energy is relative to graphite, H₂ molecules, O₂ molecules, N₂ molecules and solid I₂.", "Our list of phases has no other structure of this formula, so none was compared.", "In a crystal of molecules, the gap in r²SCAN+rVV10 was typically 35 to 45% narrower than by G₀W₀ in our tests."], "caution": "Some of these results are doubtful; see the notes after them.", "values": {"formation_energy_eV_per_atom": 0.042, "energy_above_hull_meV_per_atom": 281, "cohesive_energy_eV_per_atom": 5.36, "band_gap_eV": 2.72, "gap_is_direct": true, "least_direct_gap_eV": 2.72, "density_g_per_cm3": 1.78, "volume_Å3_per_atom": 10.91, "magnetic_order": "none", "formation_energy_with_spin_orbit_eV_per_atom": 0.042, "band_gap_with_spin_orbit_eV": 2.7, "least_direct_gap_with_spin_orbit_eV": 2.71, "covalent_groups_of_non_metals_per_formula_unit": {"C19H12INO": 1}, "dimensions_of_bonding": 0, "is_polar": true, "nearest_neighbours_Å": {"C–H": 1.08, "O–N": 1.29, "C–N": 1.35, "C–C": 1.36, "C–I": 2.1}, "neighbours": {"C1, C2, C3, C4, C5, C7, C12, C15, C16, C17 and C18": "1 H at 1.08 to 1.09 Å and 2 C at 1.36 to 1.41 Å (C–C–C 119 to 121°)", "C6, C9, C10, C11 and C13": "3 C at 1.38 to 1.48 Å", "C8": "2 C at 1.38 and 1.41 Å (122° apart) and 1 I at 2.10 Å", "C14": "1 N at 1.35 Å and 2 C at 1.41 and 1.48 Å", "C19": "1 H at 1.08 Å, 1 C at 1.36 Å and 1 N at 1.39 Å (C–C–N 122°)", "H1, H2, H3, H4, H5, H6, H7, H8, H9, H10, H11 and H12": "1 C at 1.08 to 1.09 Å", "O": "1 N at 1.29 Å", "N": "1 O at 1.29 Å and 2 C at 1.35 and 1.39 Å", "I": "1 C at 2.10 Å"}, "lowest_mixture_of_other_formulas": [{"formula": "C", "share_of_atoms": 0.515}, {"formula": "CH4", "space_group": "I-43m", "share_of_atoms": 0.221, "formation_energy_eV_per_atom": -0.258, "structure_is_from": "the Materials Project"}, {"formula": "NH4I", "space_group": "P4/nmm", "share_of_atoms": 0.176, "formation_energy_eV_per_atom": -0.499, "structure_is_from": "the Materials Project"}, {"formula": "H2O", "space_group": "R-3", "share_of_atoms": 0.088, "formation_energy_eV_per_atom": -1.067, "structure_is_from": "the Materials Project"}], "energy_above_that_mixture_meV_per_atom": 281}, "structure": {"cell": {"a": 7.591, "b": 7.867, "c": 12.563, "beta": 98.53}, "sites": [["C", "2a", -0.0185, 0, 0.2871], ["C", "2a", 0.0928, 0.6698, 0.5653], ["C", "2a", 0.0774, 0.1531, 0.4894], ["C", "2a", 0.1408, 0.5918, 0.6662], ["C", "2a", 0.1564, 0.6129, 0.0476], ["C", "2a", 0.1581, 0.9834, 0.3403], ["C", "2a", 0.1789, 0.723, 0.9661], ["C", "2a", 0.1972, 0.6676, 0.1551], ["C", "2a", 0.2053, 0.0588, 0.4438], ["C", "2a", 0.2425, 0.8898, 0.9879], ["C", "2a", 0.2548, 0.8303, 0.1813], ["C", "2a", 0.2729, 0.0024, 0.9048], ["C", "2a", 0.2788, 0.9456, 0.097], ["C", "2a", 0.2881, 0.8934, 0.2931], ["C", "2a", 0.3332, 0.1648, 0.9276], ["C", "2a", 0.3392, 0.1139, 0.1181], ["C", "2a", 0.3643, 0.2208, 0.0353], ["C", "2a", 0.3805, 0.0323, 0.4974], ["C", "2a", 0.499, 0.9412, 0.4497], ["H", "2a", 0.0567, 0.4374, 0.7898], ["H", "2a", 0.1079, 0.4851, 0.0301], ["H", "2a", 0.1158, 0.21, 0.5682], ["H", "2a", 0.1916, 0.7411, 0.53], ["H", "2a", 0.1475, 0.6827, 0.8829], ["H", "2a", 0.2763, 0.6022, 0.7074], ["H", "2a", 0.249, 0.9576, 0.8222], ["H", "2a", 0.3597, 0.248, 0.863], ["H", "2a", 0.365, 0.1591, 0.2004], ["H", "2a", 0.365, 0.4153, 0.5153], ["H", "2a", 0.4196, 0.0836, 0.5777], ["H", "2a", 0.4108, 0.3493, 0.0531], ["O", "2a", 0.4249, 0.2934, 0.6943], ["N", "2a", 0.4545, 0.8743, 0.3471], ["I", "2a", 0.1675, 0.4939, 0.2784]], "relaxed_in": "r²SCAN+rVV10", "before_relaxation": {"source": "a measured one from the Crystallography Open Database", "space_group": "P2_1", "cell": {"a": 8.262, "b": 7.659, "c": 12.583, "beta": 99.97}, "sites": [["C", "2a", 0.0047, 0, 0.2887], ["C", "2a", 0.0621, 0.662, 0.5613], ["C", "2a", 0.0945, 0.1532, 0.4909], ["C", "2a", 0.1095, 0.5831, 0.6629], ["C", "2a", 0.1551, 0.6173, 0.0512], ["C", "2a", 0.1694, 0.9932, 0.3411], ["C", "2a", 0.1752, 0.7253, 0.9687], ["C", "2a", 0.1972, 0.6781, 0.1575], ["C", "2a", 0.2145, 0.0665, 0.4445], ["C", "2a", 0.2409, 0.8934, 0.987], ["C", "2a", 0.2574, 0.8423, 0.1808], ["C", "2a", 0.2679, 0.0022, 0.9023], ["C", "2a", 0.2821, 0.9555, 0.0944], ["C", "2a", 0.2919, 0.9114, 0.2917], ["C", "2a", 0.3335, 0.1656, 0.9227], ["C", "2a", 0.3464, 0.1233, 0.1117], ["C", "2a", 0.3718, 0.2257, 0.0272], ["C", "2a", 0.3788, 0.0484, 0.4959], ["C", "2a", 0.4896, 0.9686, 0.4473], ["H", "2a", 0.0262, 0.4482, 0.7786], ["H", "2a", 0.1142, 0.505, 0.0373], ["H", "2a", 0.1233, 0.205, 0.5584], ["H", "2a", 0.1399, 0.7212, 0.5297], ["H", "2a", 0.1444, 0.6864, 0.8981], ["H", "2a", 0.2187, 0.5875, 0.6971], ["H", "2a", 0.241, 0.9631, 0.8315], ["H", "2a", 0.3522, 0.236, 0.8659], ["H", "2a", 0.3724, 0.1662, 0.1818], ["H", "2a", 0.4027, 0.4581, 0.5166], ["H", "2a", 0.4109, 0.0929, 0.5651], ["H", "2a", 0.4154, 0.3371, 0.0403], ["O", "2a", 0.4386, 0.3285, 0.6978], ["N", "2a", 0.4474, 0.9012, 0.3444], ["I", "2a", 0.1668, 0.507, 0.2821]]}}, "measured": ["Measured at an unlisted temperature: a = 8.262 Å, b = 7.659 Å, c = 12.583 Å and β = 99.97° (Gao et al., ACS Catalysis, 2014; COD 4511667). The relaxed volume is 5.4% smaller. In the measured cell, the relaxed fractional coordinates put every atom but H within 0.29 Å of its measured place, and every H within 0.51 Å. A measured place of H is often rough, above all where it was found with X-rays, which hardly see H and put it too near the atom that it is bonded to."], "notes_on_the_results": {"notes": ["DFT reaches this structure both by itself and after a learned potential has taken the relaxation's first steps. No distortion of lower symmetry was looked for, except any that an order of spins or orbitals brings, so the crystal may be unstable against one.", "Its volume ends 5% smaller and its cell's a ends 8% shorter than in the measured structure from which it began. The calculation leaves out thermal and zero-point expansion.", "The strongest bonds, judged by their lengths, form separate C₁₉H₁₂ONI groups, and the shortest contact between those is H–O at 2.20 Å. Between atoms other than H it is C–O at 3.17 Å.", "No moments survive from a start with parallel spins.", "The band gap is direct, at Γ."]}, "run_times": {"relaxation_and_ground_state": ["The learned potential PET-MAD, first guess at the structure, which DFT may not use (68 atoms): 37 s on 4 vCPUs (Intel Xeon).", "r²SCAN+rVV10 single point, 3 runs (68 atoms, 12 k-points): from 23 s to 66 s (spin-polarised) on 16 vCPUs (Intel Xeon), summing to 2.0 min.", "r²SCAN+rVV10 relaxation, 5 runs (68 atoms): from 27 s (12 k-points, 2 steps) to 1.8 min (12 k-points, 12 steps) on 16 vCPUs (Intel Xeon), summing to 4.9 min.", "r²SCAN+rVV10 single point with band energies, 2 runs (68 atoms, 12 k-points): 31 s (bands at 5 k-points) and 39 s (bands at 42 k-points) on 16 vCPUs (Intel Xeon).", "r²SCAN+rVV10+SOC single point with band energies (68 atoms, 12 k-points, bands at 12 k-points): 88 s on 16 vCPUs (Intel Xeon).", "Together these used 2.6 vCPU-hours."]}}